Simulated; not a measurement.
{"formula": "SrTi4(PO4)6", "space_group": "R-3", "property": "refractive index and optical absorption", "method": {"name": "r²SCAN by independent particles, moved to HSE06's gap, without excitons, local fields, phonons or spin–orbit coupling", "program": "dft", "known_error": "In our tests on 54 crystals with direct gaps over 1.2 eV, it missed the refractive index measured below the gap by 3% on average, while Abbe numbers were about a quarter too high, and absorption near the edge was often only half the measured."}, "notes": ["The onsets share the error of HSE06's gap. In our tests on 35 oxides of early transition metals to which it gave over 4 eV, HSE06's gap was always wider than the measured one, mostly an edge of absorption, by 1.0 eV on average.", "Coordinates of k are in the reciprocal axes of the conventional cell.", "The remaining notes are on the crystal's structure and ground state.", "In a wide-gap oxide of Ti, V, Nb, Ta, Mo or W, the gap in r²SCAN is typically 0 to 15% below the measured edge of absorption, by our tests."], "structure": {"cell": {"a": 8.326, "c": 22.677}, "sites": [["Sr", "3a", 0, 0, 0], ["Ti", "6c", 0, 0, 0.1492], ["Ti", "6c", 0, 0, 0.3547], ["P", "18f", 0.0029, 0.2856, 0.7482], ["O", "18f", 0.0138, 0.1886, 0.0908], ["O", "18f", 0.0144, 0.8188, 0.1942], ["O", "18f", 0.0711, 0.2177, 0.4003], ["O", "18f", 0.0764, 0.2186, 0.6976]], "relaxed_in": "r²SCAN", "starting_structure": "a calculated one from the Materials Project"}, "values": {"refractive_index_at_long_wavelengths": 1.82, "electronic_permittivity": 3.3, "refractive_index_at_589_nm": 1.86, "refractive_index_at_589_nm_by_polarisation": {"across c": 1.86, "along c": 1.87}, "birefringence_at_long_wavelengths": 0.011, "birefringence_at_589_nm": 0.01, "abbe_number": 24, "onset_of_direct_absorption_at_1_per_μm_eV": 4.69, "onset_above_band_gap_eV": 0.01, "onset_of_direct_absorption_at_10_per_μm_eV": 4.73, "direct_absorption_at_589_nm_per_μm": 0, "efficiency_of_an_ideal_solar_cell_0.5_μm_thick_by_direct_absorption_percent": 0.0}, "ground_state": {"method": "r²SCAN", "program": "dft", "energy_above_hull_meV_per_atom": 0, "magnetic_order": "none"}, "notes_on_the_results": {"notes": ["Every transition is moved up by 1.30 eV, which makes the least direct gap 4.69 eV, as in HSE06. That is also its band gap, to within 0.02 eV.", "The transition across r²SCAN's least direct gap, at a point near k = (0.05, 0.41, 1.03), is weak: its Kane energy 2|p|²/m is 0.10 eV, as a mean over polarisations (0.07 across c and 0.15 along c). That is summed over the 2 transitions within about 0.03 eV of the lowest. No transition at that point up to 3.0 eV higher has a mean Kane energy of 1 eV. But absorption is strong just above that gap, so the transition across the least direct gap doesn't describe the edge.", "Up to 12 eV, the mean ε₂, smoothed, has peaks of 5.3 at 5.4 eV, 2.0 at 7.4 eV and 1.7 at 10.3 eV."]}, "run_times": {"this_property": ["HSE06 single point with band energies (35 atoms, 16 k-points, bands at 2 k-points): 90 s on 16 vCPUs (Intel Xeon).", "r²SCAN single point with independent-particle optics, 2 runs (35 atoms, 50 k-points): 13 s (1 k-point for the optics, 79 empty bands) and 2.4 min (125 empty bands) on 16 vCPUs.", "Together these used 65 vCPU-minutes."]}}